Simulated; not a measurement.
{"material": "amorphous Ta₀.₈Mg₀.₂O₁.₃₄N₀.₅₇ on GaN", "family": "amorphous insulators on GaN and silicon carbide", "design": {"channel": "GaN", "host": "Ta", "guest": "Mg", "share": 0.2, "nitrogen": 0.3}, "what": "band alignment of amorphous Ta₀.₈Mg₀.₂O₁.₃₄N₀.₅₇ on GaN(0001)", "method": "The line-up is the mean of 10 stacks in r²SCAN, and the insulator's edges are the median of 6 vibrating cells in dielectric-dependent PBE0. All were quenched with the learned potential PET-MAD. The channel's edges are HSE06's, with spin–orbit coupling. The code is our DFT code, but for the channel's lattice and spin–orbit shift and the permittivity, which are VASP's. The interfaces are abrupt, with no interlayer. A stack has a gap if r²SCAN gives it over 0.3 eV at its one k-point. The others are averaged in, and the barriers are unsound if they are the majority. The optical permittivity is from r²SCAN in VASP.", "check_against_measurements": {"summary": "Barriers for holes were compared with 18 photoemission values from three groups, mostly of simple oxides on GaN. A change of insulator within one group's values was 0.63 eV off, against 1.03 eV for predicting no change, but among the metal oxides alone it was hardly better than predicting no change. Barriers for electrons failed the same check (1.6 eV off, no better than no change), and oxynitrides, the interface's own dipole and the other properties are unchecked.", "properties": {"barrier for holes": {"bar": "missed, with an error in a change of 0.63 eV, where 0.5 was allowed and predicting no change gives 1.03", "least_change_taken_as_resolved": "0.65 eV"}}, "failed": {"barrier for electrons": "an error in a change of 1.63 eV, against a bar of 0.50 and 1.60 for predicting no change"}}, "known_limit": "Against 12 measured cases on GaN and SiC, ten of this method's conduction edges were within about 0.8 eV, as often high as low. MgO's was about 3 eV too low, and that of an oxide of Al and Ti 1.5 eV too high. So a change in the barrier for electrons between insulators was no better than predicting none.", "caveats": ["By our own rule, a cell is partly crystallised if its cations' strongest Bragg peak is over half a perfect crystal's. Glassy ones have 0.15 to 0.4 of it, and some lie between.", "The hybrid's gaps of these glasses can miss those of real films by about 2 eV either way. Silica's is 9.9 eV against a measured 8.9 (Afanas'ev and Stesmans, 2000), and MgO's barriers on GaN are 2.3 eV for holes and 0.1 for electrons, against a measured 1.2 and 2.8 (Supardan and colleagues, 2019)."], "against_photoemission": "This very pair wasn't compared. In the check's Ta₂O₅ on GaN, the insulator's conduction edge over the channel's valence edge is 0.78 eV above one group's measured value, and the barrier for holes is 0.44 eV above one group's measured value. Nitrogen moves the valence edge, and this design may miss by another amount.", "percent_of_stacks_with_a_gap": 100.0, "channel_gap_ev": 3.154, "values": {"electron_barrier_ev": 0.698, "hole_barrier_ev": 0.063, "insulator_gap_ev": 3.915, "density_g_cm3": 7.204, "optical_permittivity": 4.694}, "standard_errors_of_sampling": {"electron_barrier_ev": 0.162, "hole_barrier_ev": 0.133, "insulator_gap_ev": 0.115, "density_g_cm3": 0.087, "optical_permittivity": 0.069}, "partly_crystallised_but_counted_with_the_rest": {"stacks": "0 of 10", "cells_of_the_glass": "0 of 6"}, "definitions": "The barrier for holes is the channel's valence edge less the insulator's, and that for electrons is the insulator's conduction edge less the channel's. By our own rule, the glass's valence edge passes over one filled level for every 20 anions, which in oxides usually puts it 0.2 to 0.7 eV under the highest, and with nitrogen can put it further. Its conduction edge passes over up to as many empty levels that are spread over fewer than ten atoms.", "run_times": ["r²SCAN and HSE06 on the channel's crystal in our DFT code (4 atoms): 11 s on 16 vCPUs (Intel Xeon).", "melt, quench and vibrations of the glass with PET-MAD, 6 runs (102 atoms): 1,471 to 2,422 s each on 4 vCPUs (AMD EPYC, Intel Xeon).", "r²SCAN relaxation of the glass in our DFT code, 6 runs (102 atoms): 153 to 672 s each on 16 vCPUs (AMD EPYC, Intel Xeon).", "levels of the glass in our DFT code, once with HSE06 and twice with dielectric-dependent PBE0, 6 runs (102 atoms): 241 to 508 s each on 16 vCPUs (AMD EPYC, Intel Xeon).", "melt and quench of the insulator on the channel with PET-MAD, 10 runs (286 atoms): 893 to 1,789 s each on 16 vCPUs (AMD EPYC, Intel Xeon).", "r²SCAN relaxation of the stack in our DFT code, 10 runs (376 atoms): 402 to 567 s each on 16 vCPUs (AMD EPYC, Intel Xeon)."]}